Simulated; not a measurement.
{"formula": "Y6IrCu5", "space_group": "Cmmm", "property": "optical response and colour of a metal", "method": {"name": "r²SCAN", "program": "dft", "known_error": "In our tests on 21 metals, its reflectance near 633 nm missed the measured one by 4 percentage points in the median, but by 19 to 28 in copper, TiN and AuAl₂, and in an earlier test by 38 in VN."}, "notes": ["The spectrum is that of independent particles, without local fields or spin–orbit coupling. The free electrons' damping isn't calculated, but taken as 0.1 eV. The transitions between bands are smeared by 0.1 eV, and their lifetimes, which would smooth peaks and dips, are left out.", "A reflectance is a flat surface's at normal incidence, and the colour is that of its mirror reflection in daylight. They and ε are means over polarisations. The film is free-standing and has that mean ε, and the sunlight is AM1.5G. The sphere is far smaller than the wavelength, and a value for a range is a mean over photon energy.", "r²SCAN puts the filled d bands of Cu too high, so any transitions from them begin too low, in a true metal by some tenths of an eV.", "The lowest plasmon is taken as the first energy at which ε₁ rises through zero with an ε₂ under 2, or under 5 if that zero is sharp. The strongest peak of energy loss can lie far higher. Over 8 eV ε₁ often grazes zero, so the plasmon can be many eV wide, and another zero could have counted. Its energy hasn't been tested against measurement."], "values": {"unscreened_plasma_energy_of_free_electrons_eV": 4.23, "least_unscreened_plasma_energy_over_polarisations_eV": 4.13, "polarisation_of_plasmon_and_onset": "none, as they are those of the mean ε", "lowest_plasmon_eV": 10.51, "interband_onset_eV": null, "reflectance_percent": {"450 nm": 35, "550 nm": 39, "633 nm": 47, "650 nm": 49}, "permittivity_at_633_nm": {"ε1": -2.7, "ε2": 8.2}, "interband_ε2": {"0.5 eV": 76, "0.75 eV": 37, "1 eV": 22, "1.25 eV": 14, "1.5 eV": 9.1, "2 eV": 7.9, "3 eV": 7.7, "5 eV": 10}, "plasmonic_quality_−ε1/ε2_at_633_nm": 0.32, "colour_CIELAB": {"L*": 70, "a*": 4, "b*": 7, "C*": 8}, "sunlight_absorbed_by_an_opaque_piece_percent": 41, "daylight_through_a_10_nm_film_percent": 47, "width_of_hyperbolic_range_eV": 0.0, "absorption_of_a_small_sphere_in_water_um2_per_um3": {"400 to 700 nm": 26, "700 to 1350 nm": 8.0}, "mean_interband_ε2_from_800_to_2500_nm": 27}, "structure": {"cell": {"a": 4.88, "b": 14.674, "c": 6.914}, "sites": [["Y", "4k", 0, 0, 0.2445], ["Y", "8n", 0, 0.3357, 0.2479], ["Ir", "2b", 0.5, 0, 0], ["Cu", "2c", 0.5, 0, 0.5], ["Cu", "4i", 0, 0.1706, 0], ["Cu", "4j", 0, 0.1635, 0.5]], "relaxed_in": "r²SCAN", "starting_structure": "a calculated one from the Alexandria database"}, "ground_state": {"method": "r²SCAN", "program": "dft", "energy_above_hull_meV_per_atom": 21, "magnetic_order": "none"}, "notes_on_the_results": {"notes": ["The free electrons' plasma energy is 4.23 eV (4.3 along a, 4.1 along b and 4.3 along c). The mean ε₁ first rises through zero at 2.31 eV, but with an ε₂ of 8.1 that is too damped to count as a plasmon. The lowest zero that is sharp, or has little loss, is the plasmon at 10.51 eV.", "Up to 8 eV, the mean ε₂ of the transitions between bands has a local peak of 11 at 4.6 eV. It is already over 1 at 0.3 eV, the lowest energy that is looked at, so no onset is given. A clear window, in which it stays under 1 just above the plasmon, is looked for only where the plasmon lies under 5 eV.", "At 633 nm, depending on the polarisation, it reflects 47% along a, 49% along b and 46% along c, a contrast of 2 points by the unrounded values.", "The absorption of a small sphere of it in water has no strong, clear peak between 0.5 and 5 eV. The sphere's plasmon needs ε₁ near −3.5 and a small ε₂."]}, "run_times": {"this_property": ["r²SCAN single point with independent-particle optics (12 atoms, 270 k-points, 135-point k-mesh for the optics, 197 bands, k·p interpolation between the k-points): 3.1 min on 4 vCPUs (AMD EPYC)."]}}